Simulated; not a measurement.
{"formula": "Na2Fe(SO4)2·4H2O", "space_group": "P2_1/c", "property": "magnetic ordering temperature, exchange couplings and magnons", "method": {"name": "r²SCAN+U (U = 2.5 eV on Fe) fit to collinear orders' energies, with a classical Monte Carlo", "program": "The DFT code and UppASD 6.0.2", "known_error": "On oxides and fluorides with a U it was mostly too low, and came within a quarter of the measured ordering temperature for 7 of 9 in our first test but only 1 of 11 in a second, where it gave 0.1 to 2 times the measured one, and it was far too high for a ferromagnetic iodide."}, "notes": ["These values belong to the calculated collinear order, which may well not be the real one, and another order would have others.", "The couplings are from the energies of collinear orders, with the relaxed crystal held. 13 runs were made, in cells of up to 100 atoms. The k-meshes have 12 to 24 points.", "The model leaves out anisotropy, which can hold a collinear order against a small gain.", "The Curie–Weiss temperature is much rougher than an ordering temperature, and can have the wrong sign where couplings compete.", "A coupling's neighbours are the number of such pairs that an atom of its first site has, on average.", "With the same couplings, quantum spins S would have mean-field and Curie–Weiss temperatures (S + 1)/S times as large as these classical ones.", "With a U the couplings and magnons may still be too strong. Classical spins order too low, which can hide that in the temperature.", "The remaining notes are on the crystal's structure and ground state.", "In our tests on oxides, the gap in r²SCAN with a U missed measured ones by 0.5 eV on average, and was about as often too wide as too narrow.", "r²SCAN+U can choose the wrong magnetic order, or give one to a crystal that really has none."], "caution": "Some of these results are doubtful; see the notes after them.", "structure": {"cell": {"a": 5.493, "b": 8.238, "c": 11.145, "beta": 99.56}, "sites": [["Na", "4e", 0.1202, 0.0722, 0.3642], ["Fe", "2a", 0, 0, 0], ["H", "4e", 0.2239, 0.6372, 0.339], ["H", "4e", 0.233, 0.0524, 0.8133], ["H", "4e", 0.2456, 0.7209, 0.0156], ["H", "4e", 0.3302, 0.7034, 0.6414], ["S", "4e", 0.376, 0.2138, 0.6345], ["O", "4e", 0.1256, 0.5371, 0.331], ["O", "4e", 0.1833, 0.7189, 0.5798], ["O", "4e", 0.2102, 0.0861, 0.5777], ["O", "4e", 0.3211, 0.1291, 0.0703], ["O", "4e", 0.3532, 0.2319, 0.7654], ["O", "4e", 0.3615, 0.6725, 0.8713]], "relaxed_in": "r²SCAN+U (U = 2.5 eV on Fe)", "starting_structure": "a measured one from the Crystallography Open Database"}, "values": {"curie_temperature_K": null, "mean_field_temperature_K": null, "curie_weiss_temperature_K": -0.26, "model_keeps_the_order": false, "magnon_bandwidth_meV": null, "mean_spins_with_what_they_induce_μB": {"Fe": 4.0}, "chief_couplings": [{"pair": "Fe–Fe", "distance_Å": 5.49, "neighbours": 2, "J_meV": 0.0}, {"pair": "Fe–Fe", "distance_Å": 6.93, "neighbours": 4, "J_meV": -0.01}, {"pair": "Fe–Fe", "distance_Å": 8.24, "neighbours": 6, "J_meV": 0.0}]}, "ground_state": {"method": "r²SCAN+U", "program": "dft", "energy_above_hull_meV_per_atom": 0, "magnetic_order": "ferromagnetic", "kind_of_order_is_decided_in_this_method": false}, "notes_on_the_results": {"notes": ["They are fitted to E = −Σ J e·e over pairs of unit vectors, so a positive J favours parallel spins. There are 4 couplings, out to 8.2 Å, which take in those of longer bonds. The fit misses the energies by 0.00 meV per spin, where those energies span 0.06 meV per spin. One of the orders lies 0.06 meV per spin below the calculated order.", "All of one atom's couplings add up to: Fe −0.07 meV.", "Cooled in UppASD, the model ends in another collinear order, 0.06 meV per spin below this order. In that state the Fe–Fe pairs at 5.49 Å that are parallel in this order have a mean cosine of −1.00, and the Fe–Fe pairs at 6.93 Å that are parallel in this order have a mean cosine of −1.00.", "In a classical Monte Carlo (UppASD) the cooled state orders at 0.15 K, against 0.23 K in mean field. Since that state isn't the collinear order that was calculated, neither of its temperatures is given as a value.", "The remaining notes are on the crystal's structure and ground state.", "The magnetic order is undecided, since the lowest states are too close to rank with confidence."]}, "run_times": {"this_property": ["r²SCAN+U single point, 13 runs (spin-polarised): from 13 s (50 atoms, 24 k-points) to 44 s (100 atoms, 12 k-points) on 16 vCPUs (AMD EPYC), summing to 6.1 min.", "UppASD, classical Heisenberg Monte Carlo temperature scan with the model's ground state (2 spins and 12 couplings per cell, supercells of some thousands of spins): 22 s on 16 vCPUs (Intel Xeon).", "Together these used 1.7 vCPU-hours."]}}